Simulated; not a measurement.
{"formula": "Si3N4", "space_group": "P31c", "property": "point defect", "of": {"defect": "interstitial C"}, "method": {"name": "r²SCAN supercell at one k-point, searched from several starting structures in PBEsol, corrected for its size, and set against HSE06's band edges, with the energies of the states that are stable or nearly so from a larger supercell of 168 atoms", "program": "VASP 6.6.1, with our DFT code for the band edges and the permittivity, and pydefect 0.10.1 for the correction", "known_error": "This sort of defect wasn't checked systematically, but donors' levels deeper than 0.1 eV were 0.4 eV from measured ones on average, and anion vacancies' 0.6 eV; formation energies were 0.5 eV off for Schottky and Frenkel pairs, nearly all in halides, and a like calculation of neutral oxygen vacancies was 0.8 eV off; those tests had no larger supercell."}, "notes": ["Charges from +4 to −2 were calculated, in a supercell of 84 atoms whose images lie 9.6 Å apart. There, at one mean-value k-point, away from Γ, VASP relaxed 47 defect structures with PBEsol, and then, with r²SCAN, the best at each charge that the defect held. A relaxation stops, often at its first step in the second functional, once it is predicted to gain under 4 meV more in the first or 8 meV in the second, and that gain is counted. One that runs out of steps may have up to 50 meV left. The size correction (after Kumagai and Oba) uses a static permittivity of 7.6 to 7.8 by axis.", "The remaining notes are on the crystal's structure and ground state.", "The gap in r²SCAN is typically 20 to 30% too narrow, by our tests."], "caution": "Some of these results are doubtful; see the notes after them.", "structure": {"cell": {"a": 7.752, "c": 5.62}, "sites": [["Si", "6c", 0.082, 0.5125, 0], ["Si", "6c", 0.0863, 0.8329, 0.2921], ["N", "2a", 0, 0, 0.2927], ["N", "2b", "1/3", "2/3", 0.9444], ["N", "6c", 0.0034, 0.6852, 0.0386], ["N", "6c", 0.0455, 0.3902, 0.2727]], "relaxed_in": "r²SCAN", "starting_structure": "a calculated one from the Materials Project"}, "values": {"host_band_gap_eV": 6.13, "stable_charges": [2, 1, 0, -2], "transition_levels": [{"charges": "+2/+1", "above_valence_band_eV": 1.58, "below_conduction_band_eV": 4.55}, {"charges": "+1/0", "above_valence_band_eV": 2.23, "below_conduction_band_eV": 3.91}, {"charges": "0/-2", "above_valence_band_eV": 3.19, "below_conduction_band_eV": 2.94}], "formation_energy_with_fermi_level_at_valence_band_top_eV": {"+4": 2.74, "+3": 2.94, "+2": 2.68, "+1": 4.26, "0": 6.49, "-1": 9.85, "-2": 12.88}, "formation_energy_with_fermi_level_in_mid_gap_eV": 6.49, "growth_for_these_energies": {"favours_the_defect": "most", "chemical_potentials_from_elements_at_0_K_eV": {"C": 0.0}, "in_equilibrium_with": ["elemental C"]}, "unpaired_electrons": {"+2": 0, "+1": 1, "0": 0, "-2": 0}, "capture_of_a_carrier": {"charge_before": -1, "captures": "electron", "zero_phonon_line_eV": 3.11, "relaxation_energy_eV": 1.88, "mean_phonon_energy_meV": null, "huang_rhys_factor": null, "classical_barrier_to_nonradiative_capture_eV": null, "emission_peak_if_radiative_eV": 1.23, "emission_width_at_300_K_eV": 0.92}}, "ground_state": {"method": "r²SCAN", "program": "our DFT code", "energy_above_hull_meV_per_atom": 0, "magnetic_order": "none"}, "notes_on_the_results": {"notes": ["Aligned by the mean electrostatic potential, HSE06's valence-band top lies 0.70 eV below r²SCAN's, and its conduction-band bottom 0.10 eV above r²SCAN's, whose gap is 5.33 eV with the supercell's settings. Unless it is said below, a deep level stays put while those edges move, so its depth changes by that edge's shift.", "With r²SCAN, VASP also relaxed the states that are stable or nearly so in a larger supercell, of 168 atoms whose images lie 13.4 Å apart, and corrected them likewise. That changed their energies by +0.02 eV at +4, −0.01 eV at +3, +0.02 eV at +2, +0.02 eV at +1, −0.02 eV at 0, −0.02 eV at −1 and −0.02 eV at −2. The results include those changes, while the structures, the relaxation that follows a capture and any other state's energy are the first cell's. Counting from the valence-band top, the first cell alone gave (+2/+1) at 1.58 eV; (+1/0) at 2.27 eV; (0/−2) at 3.19 eV.", "The level (0/−2) takes more than one electron at once (negative U), and there the charge −1 lies 0.17 eV higher.", "At a charge of +2, it has 1 N at 1.26 Å. At a charge of +1, with one unpaired electron and 78% of the atoms' spin on one C, it has 1 N at 1.39 Å. At a charge of 0, it has 1 N at 1.29 Å, and one N atom has moved 0.7 Å away from it. At a charge of −2, it has 1 N at 1.55 Å and 3 Si at 1.78 to 1.83 Å, and one N atom has moved 1.6 Å away from it.", "At a charge of +4 it or the atoms near it can rearrange, but the best such structure that was found misses being stable by 0.07 eV where it comes nearest: it has 3 N at 1.32 to 1.46 Å, and one N atom has moved 0.7 Å towards it.", "At a charge of −1 the defect can capture an electron from the conduction-band bottom, which frees 3.11 eV. The atoms then rearrange, by 14.1 amu^½ Å in mass-weighted distance, and give 1.88 eV to phonons, so the emission peaks at 1.23 eV. Of that relaxation, 0.29 eV is the correction for the cell's size, mostly for the ions' polarisation beyond it. The motion and its forces are only those within the cell. An atom moves by 1.5 Å or more, so that distance is too long if a like site lies nearer. By the forces that set off that motion, the phonons' mean energy is 72 meV, and so the Huang–Rhys factor is 26. That makes the band 0.87 eV wide at half its height in the cold, and 0.92 eV at 300 K. The two states' parabolas cross 0.20 eV up, which is the classical barrier to capture without light. Any error in HSE06's gap passes into these energies. This capture is at the level (−1/−2), 3.03 eV above the valence-band top and 3.11 eV below the conduction-band bottom. That isn't among the levels above, since the state at a charge of −1 misses being stable by 0.17 eV where it comes nearest. In that state, with one unpaired electron and 75% of the atoms' spin on one C and one N, it has 1 N at 1.37 Å, and one N atom has moved 1.2 Å away from it. One pair of parabolas doesn't describe so long a move, so the phonons' energy, the Huang–Rhys factor and the barrier can't be trusted. The electron is taken from its band's edge, though by this method it first traps itself in this crystal, by 0.36 eV, which would lower the zero-phonon line by as much. In our tests in GaN, this method's emission peaks were 0.15 to 0.9 eV too low.", "The size correction reaches 4.2 eV in the first supercell, so the energy at a charge of +4 and +3 is less sure. Each charge's spin was chosen at a k-point that splits degenerate levels, and in PBEsol unless another came close there, so a higher one may be the true one. Only its likeliest places were calculated, so a lower one may have been missed. Only the nearest neighbours are listed, so longer bonds may be left out. HSE06 often makes so wide a gap too narrow, by a few tenths of an eV or, in the widest, by over 2 eV, so levels may lie further from one edge or both than is given, and one just inside the true gap may be missed. The edges' error also passes into the formation energies of charged states, and of those with a shallow or localised carrier.", "Another form of this crystal is 3 meV per atom lower, so this one may be unstable to a distortion that this supercell can't hold.", "The functionals r²SCAN, HSE06 and DD-RSH-CAM agree that this defect can turn positive (a donor level) or negative (an acceptor level), but not on its charges: in r²SCAN it is stable at a charge of +2, +1, 0 and −2; in HSE06 and DD-RSH-CAM at +4, +2, +1, 0 and −2. A level counts here however deep it is, and needn't dope the crystal. Of the levels that can be compared, (+4/+2) differs most: HSE06 and DD-RSH-CAM put it 1% and 10% of the way up their gaps, and differ by 9% of the gap. These results aren't independent: each hybrid starts from r²SCAN's structures and spins and tries no other charge, and r²SCAN takes HSE06's band edges.", "Across a series of dopants between the atoms in this crystal, r²SCAN, HSE06 and DD-RSH-CAM agree on the trend of the levels that all three give as values. Among 6 dopants, 23 pairs of those levels have the same charges and lie at least 5% of the gap apart in some functional, and all three put 23 of these pairs in the same order. That leaves out any level that one of them doesn't settle, on which they may agree less. On whether a dopant can turn positive, negative, both or neither anywhere in the gap, they agree for 6 of the 6 whose stable charges all three give."]}, "run_times": {"this_property": ["Our DFT code, r²SCAN single point (28 atoms, 36 k-points): 8 s on 4 vCPUs (AMD EPYC).", "Our DFT code, HSE06 single point with band energies (28 atoms, 24 k-points, bands at 1 k-point): 51 s on 16 vCPUs (AMD EPYC).", "Our DFT code, r²SCAN single point with band energies (28 atoms, 80 k-points, bands at 4 k-points): 10 s on 4 vCPUs (AMD EPYC).", "Our DFT code, r²SCAN DFPT Γ-point phonons, permittivity and Born charges with their ground state (28 atoms, 36 k-points, further k-points of its own for the field's response): 52 s on 16 vCPUs (AMD EPYC).", "pydefect, finite-size charge corrections, 50 runs: 2 to 3 s each on 4 vCPUs, summing to 1.8 min.", "Its runs, timed or not, include those on the perfect crystal, and any on an element, but not those behind its hull of competing phases."]}}